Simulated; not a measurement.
{"formula": "K2ReF6", "space_group": "P-3m1", "property": "electric field gradients and quadrupole couplings", "method": {"name": "r²SCAN", "program": "our DFT code", "known_error": "In our tests on 74 crystals, none a known magnet or with a U, 83 quadrupole couplings lay typically 10% from the measured ones, but small ones can be far off, and in four salts with nearly degenerate d orbitals Fe's Mössbauer splittings were mostly 1.6 to 3 times too large."}, "notes": ["The gradients are for atoms at rest. Vzz is the tensor's principal value of largest size. A coupling is the size of eQVzz/h, for the isotope's tabulated quadrupole moment Q (Stone, IAEA, INDC(NDS)-0833, 2021). The gradients are calculated with harder PAW data than usual, which can change the gradients at elements other than Re by about a tenth.", "Spin–orbit coupling is left out, which can move the gradients at and beside Re. In our tests it moved some heavy elements' by next to nothing, and Bi's in Bi₂Se₃ by over half.", "The gradients are those of the magnetic state, whose order, uneven filling of the orbitals or slight distortion can give a site a gradient or an asymmetry that the structure's symmetry forbids. Where it makes a site's atoms differ, the largest is given. An NQR line leaves out the hyperfine field of that order, which would split it.", "The remaining notes are on the crystal's structure and ground state.", "With spin–orbit coupling a gap in r²SCAN is usually too narrow, so it needn't be nearer the real one than the gap without.", "The magnetic orders were compared without spin–orbit coupling, which is strong on Re, and can change which is lowest.", "r²SCAN can choose the wrong magnetic order, or give one to a crystal that really has none."], "caution": "The crystal's structure or ground state is in some doubt; see the notes after the results.", "values": {"sites": {"K": {"Vzz_1e21_V_per_m2": -0.77, "asymmetry": 0.0, "isotope": "39K", "quadrupole_coupling_size_MHz": 1.13, "highest_NQR_line_MHz": 0.565}, "Re": {"Vzz_1e21_V_per_m2": 8.15, "asymmetry": 0.0, "Vzz_axis": "along c", "isotope": "187Re", "quadrupole_coupling_size_MHz": 382, "highest_NQR_line_MHz": 115}, "F": {"Vzz_1e21_V_per_m2": 10.5, "asymmetry": 0.09}}}, "structure": {"cell": {"a": 5.851, "c": 4.523}, "sites": [["K", "2d", "1/3", "2/3", 0.2909], ["Re", "1a", 0, 0, 0], ["F", "6i", 0.164, 0.836, 0.7699]], "relaxed_in": "r²SCAN", "starting_structure": "a measured one from the Crystallography Open Database"}, "ground_state": {"method": "r²SCAN", "program": "our DFT code", "energy_above_hull_meV_per_atom": 0, "magnetic_order": "antiferromagnetic"}, "notes_on_the_results": {"notes": ["By Löwdin's projections, Re's d orbitals hold 4.71 electrons, and dxy + dx²−y² − (dxz + dyz)/2 − dz² is −0.07, with z along the axis of Vzz. These counts move charge from anions to cations, so they compare only between sites with like neighbours, and to about 0.03 electron. A positive imbalance makes Vzz more positive, but uneven p orbitals, which aren't counted, often outweigh it.", "The remaining notes are on the crystal's structure and ground state.", "Only estimates put some other structures of this formula higher, so one may still be lower. They rest partly on stored DFT results in our DFT code's r²SCAN+rVV10 and VASP's r²SCAN, shifted by a fit to the scale of our DFT code's r²SCAN, and partly on a structure that a learned potential relaxed, and DFT didn't.", "Without a U, the gap in r²SCAN of a compound with moments on an open d shell can be several times too narrow."]}, "run_times": {"this_property": ["Our DFT code, r²SCAN single point with electric field gradients (18 atoms, 192 k-points, spin-polarised, 800 eV cutoff): 20 s on 16 vCPUs (AMD EPYC).", "Our DFT code, r²SCAN single point (18 atoms, 192 k-points, spin-polarised): 20 s on 16 vCPUs (AMD EPYC).", "Together these used 11 vCPU-minutes."]}}